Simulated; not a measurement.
{"formula": "Y3SeBr7", "space_group": "P3m1", "property": "spin–orbit splittings at the band edges", "method": {"name": "r²SCAN with spin–orbit coupling", "program": "dft", "known_error": "In our tests on 11 semiconductors with no atom heavier than tellurium, r²SCAN's split-off energies were typically 5% under the measured ones (in Carrier and Wei, arXiv:cond-mat/0403409), while its gaps are usually too narrow, and its spin splittings have had only one test against measurement (Sakano et al., arXiv:1205.3005)."}, "notes": ["The bands, and so the gap, were made self-consistent with spin–orbit coupling, with no atom moved.", "Coordinates of k are in the reciprocal axes of the conventional cell.", "The remaining notes are on the crystal's structure and ground state.", "The gap of a halide in r²SCAN+rVV10 is typically 25 to 35% too narrow, by our tests."], "values": {"r²SCAN_gap_without_the_coupling_eV": 3.4, "r²SCAN_gap_with_the_coupling_eV": 3.32, "valence_top_at": "near k = (0.08, 0, 0)", "conduction_bottom_at": "Γ", "valence_split_off_energy_eV": 0.39, "valence_spin_splitting_meV": 26, "valence_spin_splitting_coefficient_α_eV_Å": 0.2, "conduction_spin_splitting_meV": 0, "conduction_spin_splitting_coefficient_α_eV_Å": "under 0.05"}, "structure": {"cell": {"a": 8.156, "c": 6.297}, "sites": [["Y", "3d", 0.161, 0.839, 0], ["Se", "1a", 0, 0, 0.2442], ["Br", "1b", "1/3", "2/3", 0.7384], ["Br", "3d", 0.4955, 0.5045, 0.2382], ["Br", "3d", 0.8358, 0.1642, 0.744]], "relaxed_in": "r²SCAN+rVV10", "starting_structure": "a calculated one from the Alexandria database"}, "ground_state": {"method": "r²SCAN+rVV10", "program": "dft", "energy_above_hull_meV_per_atom": 26, "magnetic_order": "none"}, "notes_on_the_results": {"notes": ["Without the coupling, the valence edge at Γ has three levels within 281 meV. With it, the second pair of levels there lies 225 meV lower than the first, and the third 550 meV lower. That fits one threefold level which the crystal field has split, with a split-off energy of 386 meV, though the levels' orbitals weren't examined.", "Without the coupling, the conduction edge at Γ has three levels within 288 meV. With it, the second pair of levels there lies 7.8 meV higher than the first, and the third 292 meV higher. The closest fit to one threefold level has a split-off energy of 11 meV. That doesn't count as a value, since unrelated levels can fit so small an energy by chance.", "Spins at the valence edge: the band's two branches lie 26 meV apart. The edge lies 0.074 Å⁻¹ from Γ, where time reversal makes them meet, and 9.9 meV higher than the band there. Near Γ they part by 2αk, with a linear coefficient α of 0.20 eV Å across [0 0 1] and next to nothing along it. The spins circle round the point at right angles to k, in Rashba's pattern. Their component along any one axis makes up at most 50% of their squared length, with each direction of k weighted by its splitting squared. Rashba's pattern makes up 100% of the spins' squared length, with the same weights.", "Spins at the conduction edge: the band's two branches lie within 1 meV of each other. Near Γ they have no splitting that is linear in k, or one with a coefficient under 0.05 eV Å."]}, "run_times": {"this_property": ["r²SCAN single point, 2 runs (11 atoms): 14 s (36 k-points) and 18 s (150 k-points) on 4 vCPUs (Intel Xeon).", "r²SCAN single point with band energies (11 atoms, 36 k-points, bands at 57 k-points): 6 s on 16 vCPUs (AMD EPYC).", "r²SCAN single point with band energies (11 atoms, 36 k-points, bands at 5 k-points): 12 s on 4 vCPUs (Intel Xeon).", "r²SCAN+SOC single point with band energies (11 atoms, 36 k-points, with a search for the band edges over many further k-points): 29 s on 16 vCPUs (Intel Xeon).", "Together these used 12 vCPU-minutes."]}}